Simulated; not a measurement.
{"series": "Cu in conducting carbides, on a metal's site", "what_changes": "the host", "about": "These values are gathered from the members' own records, and the series may have further members that aren't given here. A pair of members is compared in the methods that have both. The methods disagree on it if two put it in opposite orders, each by more than any stated margin, and it's otherwise too close to tell if one is within that margin. Signs are counted likewise. A percentage is null where the mean size is within the margin. Agreement between methods doesn't show that they're right.", "quantities": [{"quantity": "the solution energy from the guest's element, with the replaced atom going to its own pure element, in eV", "methods_and_checks": [{"for": ["TiC (Ti site)", "Ti₂AlC (Al site)", "Ti₂AlC (Ti site)", "Ti₃SiC₂ (Ti site)", "V₂AlC (Al site)", "V₂AlC (V site)", "ZrC (Zr site)", "NbC (Nb site)", "Mo₂C (Mo site)", "hexagonal MoC (Mo site)", "HfC (Hf site)", "TaC (Ta site)", "Ta₂AlC (Al site)", "Ta₂AlC (Ta site)", "Ta₂C (Ta site)", "WC (W site)", "W₂C (W site)"], "about": "Calculated in the DFT code at 0 K, at r²SCAN's structures, which began from a learned potential's search. The other methods are single points. These solution energies haven't been checked against measurements."}, {"for": ["VC (V site)"], "about": "The other methods are single points. These solution energies haven't been checked against measurements."}], "members": [{"member": "TiC (Ti site)", "r²SCAN": 6.6, "PBEsol": 6.43, "RPBE": 6.19, "optB86b-vdW": 6.38}, {"member": "Ti₂AlC (Al site)", "r²SCAN": 1.52, "PBEsol": 1.5, "RPBE": 1.33, "optB86b-vdW": 1.45}, {"member": "Ti₂AlC (Ti site)", "r²SCAN": 3.35, "PBEsol": 3.29, "RPBE": 3.13, "optB86b-vdW": 3.23}, {"member": "Ti₃SiC₂ (Ti site)", "r²SCAN": 3.83, "PBEsol": 3.81, "RPBE": 3.59, "optB86b-vdW": 3.75}, {"member": "VC (V site)"}, {"member": "V₂AlC (Al site)", "r²SCAN": 0.99, "PBEsol": 0.91, "RPBE": 0.82, "optB86b-vdW": 0.9}, {"member": "V₂AlC (V site)", "r²SCAN": 2.53, "PBEsol": 2.61, "RPBE": 2.47, "optB86b-vdW": 2.54}, {"member": "ZrC (Zr site)", "r²SCAN": 7.27, "PBEsol": 7.17, "RPBE": 6.78, "optB86b-vdW": 7.06}, {"member": "NbC (Nb site)", "note": "Its own record lists a doubt.", "r²SCAN": 4.37, "PBEsol": 4.65, "RPBE": 4.3, "optB86b-vdW": 4.5}, {"member": "Mo₂C (Mo site)", "r²SCAN": 1.65, "PBEsol": 1.81, "RPBE": 1.68, "optB86b-vdW": 1.74}, {"member": "hexagonal MoC (Mo site)", "r²SCAN": 4.16, "PBEsol": 4.16, "RPBE": 3.94, "optB86b-vdW": 4.1}, {"member": "HfC (Hf site)", "r²SCAN": 7.28, "PBEsol": 7.2, "RPBE": 6.81, "optB86b-vdW": 7.08}, {"member": "TaC (Ta site)", "r²SCAN": 3.92, "PBEsol": 4.3, "RPBE": 3.9, "optB86b-vdW": 4.12}, {"member": "Ta₂AlC (Al site)", "r²SCAN": 0.98, "PBEsol": 0.94, "RPBE": 0.8, "optB86b-vdW": 0.9}, {"member": "Ta₂AlC (Ta site)", "r²SCAN": 2.69, "PBEsol": 2.8, "RPBE": 2.52, "optB86b-vdW": 2.67}, {"member": "Ta₂C (Ta site)", "r²SCAN": 3.47, "PBEsol": 3.48, "RPBE": 3.3, "optB86b-vdW": 3.38}, {"member": "WC (W site)", "r²SCAN": 4.64, "PBEsol": 4.66, "RPBE": 4.42, "optB86b-vdW": 4.6}, {"member": "W₂C (W site)", "r²SCAN": 1.08, "PBEsol": 1.3, "RPBE": 1.15, "optB86b-vdW": 1.22}]}, {"quantity": "the migration barrier of the guest and a vacancy as a pair, along the easiest direction, in eV", "methods_and_checks": [{"for": ["TiC (Ti site)", "Ti₂AlC (Al site)", "V₂AlC (Al site)", "ZrC (Zr site)", "NbC (Nb site)", "Mo₂C (Mo site)", "hexagonal MoC (Mo site)", "HfC (Hf site)", "TaC (Ta site)", "Ta₂AlC (Al site)", "Ta₂C (Ta site)", "WC (W site)", "W₂C (W site)"], "about": "Calculated in the DFT code at 0 K, at r²SCAN's structures, which began from a learned potential's search. The other methods are single points. In compounds, activation energies were on average 51% off the measured ones, and 9 of 10 were too high. That misses our mark for the values."}, {"for": ["VC (V site)"], "about": "The other methods are single points. In compounds, activation energies were on average 51% off the measured ones, and 9 of 10 were too high. That misses our mark for the values."}], "members": [{"member": "TiC (Ti site)", "note": "Its own record lists a doubt.", "r²SCAN": 4.35, "PBEsol": 4.0, "RPBE": 3.91, "optB86b-vdW": 4.06}, {"member": "Ti₂AlC (Al site)", "r²SCAN": 0.93, "PBEsol": 0.93, "RPBE": 0.86, "optB86b-vdW": 0.85}, {"member": "VC (V site)"}, {"member": "V₂AlC (Al site)", "r²SCAN": 0.88, "PBEsol": 0.84, "RPBE": 0.78, "optB86b-vdW": 0.79}, {"member": "ZrC (Zr site)", "note": "Its own record lists a doubt.", "r²SCAN": 4.04, "PBEsol": 4.65, "RPBE": 3.93, "optB86b-vdW": 4.29}, {"member": "NbC (Nb site)", "note": "Its own record lists a doubt.", "r²SCAN": 3.73, "PBEsol": 4.03, "RPBE": 3.69, "optB86b-vdW": 3.92}, {"member": "Mo₂C (Mo site)", "r²SCAN": 2.83, "PBEsol": 2.92, "RPBE": 2.77, "optB86b-vdW": 2.79}, {"member": "hexagonal MoC (Mo site)", "r²SCAN": 2.69, "PBEsol": 2.93, "RPBE": 2.71, "optB86b-vdW": 2.84}, {"member": "HfC (Hf site)", "note": "Its own record lists a doubt.", "r²SCAN": 4.78, "PBEsol": 5.55, "RPBE": 4.87, "optB86b-vdW": 5.01}, {"member": "TaC (Ta site)", "r²SCAN": 4.04, "PBEsol": 4.27, "RPBE": 3.94, "optB86b-vdW": 4.13}, {"member": "Ta₂AlC (Al site)", "r²SCAN": 0.67, "PBEsol": 0.69, "RPBE": 0.65, "optB86b-vdW": 0.66}, {"member": "Ta₂C (Ta site)", "PBEsol": 3.07, "RPBE": 3.1, "optB86b-vdW": 3.02}, {"member": "WC (W site)", "r²SCAN": 3.24, "PBEsol": 3.4, "RPBE": 3.2, "optB86b-vdW": 3.31}, {"member": "W₂C (W site)", "r²SCAN": 2.79, "PBEsol": 2.78, "RPBE": 2.76, "optB86b-vdW": 2.68}]}, {"quantity": "the activation energy at a fixed concentration of vacancies, in eV", "methods_and_checks": [{"for": ["TiC (Ti site)", "Ti₂AlC (Al site)", "V₂AlC (Al site)", "ZrC (Zr site)", "NbC (Nb site)", "Mo₂C (Mo site)", "hexagonal MoC (Mo site)", "HfC (Hf site)", "TaC (Ta site)", "Ta₂AlC (Al site)", "Ta₂C (Ta site)", "WC (W site)", "W₂C (W site)"], "about": "Calculated in the DFT code at 0 K, at r²SCAN's structures, which began from a learned potential's search. The other methods are single points. In compounds, activation energies were on average 51% off the measured ones, and 9 of 10 were too high. That misses our mark for the values."}, {"for": ["VC (V site)"], "about": "The other methods are single points. In compounds, activation energies were on average 51% off the measured ones, and 9 of 10 were too high. That misses our mark for the values."}], "members": [{"member": "TiC (Ti site)", "note": "Its own record lists a doubt.", "r²SCAN": 2.28, "PBEsol": 1.99, "RPBE": 1.96, "optB86b-vdW": 2.1}, {"member": "Ti₂AlC (Al site)", "r²SCAN": 0.81, "PBEsol": 0.79, "RPBE": 0.74, "optB86b-vdW": 0.74}, {"member": "VC (V site)"}, {"member": "V₂AlC (Al site)", "r²SCAN": 1.0, "PBEsol": 0.94, "RPBE": 0.88, "optB86b-vdW": 0.9}, {"member": "ZrC (Zr site)", "note": "Its own record lists a doubt.", "r²SCAN": 1.02, "RPBE": 1.0}, {"member": "NbC (Nb site)", "note": "Its own record lists a doubt.", "r²SCAN": 3.79, "PBEsol": 4.08, "RPBE": 3.74, "optB86b-vdW": 3.96}, {"member": "Mo₂C (Mo site)", "r²SCAN": 2.51, "PBEsol": 2.6, "RPBE": 2.47, "optB86b-vdW": 2.49}, {"member": "hexagonal MoC (Mo site)", "r²SCAN": 2.13, "PBEsol": 2.44, "RPBE": 2.18, "optB86b-vdW": 2.34}, {"member": "HfC (Hf site)", "note": "Its own record lists a doubt.", "r²SCAN": 2.07}, {"member": "TaC (Ta site)", "r²SCAN": 4.18, "PBEsol": 4.39, "RPBE": 4.07, "optB86b-vdW": 4.26}, {"member": "Ta₂AlC (Al site)", "r²SCAN": 0.82, "PBEsol": 0.81, "RPBE": 0.77, "optB86b-vdW": 0.79}, {"member": "Ta₂C (Ta site)", "r²SCAN": 2.51, "PBEsol": 2.17, "RPBE": 2.21, "optB86b-vdW": 2.17}, {"member": "WC (W site)", "r²SCAN": 2.6, "PBEsol": 2.79, "RPBE": 2.58, "optB86b-vdW": 2.69}, {"member": "W₂C (W site)", "r²SCAN": 2.69, "PBEsol": 2.66, "RPBE": 2.66, "optB86b-vdW": 2.59}]}, {"quantity": "the binding energy of the lowest pair of the guest and a vacancy, positive where they attract, in eV", "methods_and_checks": [{"for": ["TiC (Ti site)", "Ti₂AlC (Al site)", "V₂AlC (Al site)", "ZrC (Zr site)", "NbC (Nb site)", "Mo₂C (Mo site)", "hexagonal MoC (Mo site)", "HfC (Hf site)", "TaC (Ta site)", "Ta₂AlC (Al site)", "Ta₂C (Ta site)", "WC (W site)", "W₂C (W site)"], "about": "Calculated in the DFT code at 0 K, at r²SCAN's structures, which began from a learned potential's search. The other methods are single points. In compounds, activation energies were on average 51% off the measured ones, and 9 of 10 were too high. That misses our mark for the values."}, {"for": ["VC (V site)"], "about": "The other methods are single points. In compounds, activation energies were on average 51% off the measured ones, and 9 of 10 were too high. That misses our mark for the values."}], "members": [{"member": "TiC (Ti site)", "note": "Its own record lists a doubt.", "r²SCAN": 2.07, "RPBE": 1.95, "optB86b-vdW": 1.96}, {"member": "Ti₂AlC (Al site)", "r²SCAN": 0.12, "PBEsol": 0.14, "RPBE": 0.12, "optB86b-vdW": 0.11}, {"member": "VC (V site)"}, {"member": "V₂AlC (Al site)", "r²SCAN": -0.11, "PBEsol": -0.1, "RPBE": -0.09, "optB86b-vdW": -0.1}, {"member": "ZrC (Zr site)", "note": "Its own record lists a doubt.", "r²SCAN": 3.02, "RPBE": 2.93, "optB86b-vdW": 3.14}, {"member": "NbC (Nb site)", "note": "Its own record lists a doubt.", "r²SCAN": -0.06, "PBEsol": -0.05, "RPBE": -0.05, "optB86b-vdW": -0.04}, {"member": "Mo₂C (Mo site)", "r²SCAN": 0.32, "PBEsol": 0.32, "RPBE": 0.3, "optB86b-vdW": 0.3}, {"member": "hexagonal MoC (Mo site)", "r²SCAN": 0.55, "PBEsol": 0.49, "RPBE": 0.53, "optB86b-vdW": 0.5}, {"member": "HfC (Hf site)", "note": "Its own record lists a doubt.", "r²SCAN": 2.71, "optB86b-vdW": 2.9}, {"member": "TaC (Ta site)", "r²SCAN": -0.14, "PBEsol": -0.12, "RPBE": -0.13, "optB86b-vdW": -0.13}, {"member": "Ta₂AlC (Al site)", "r²SCAN": -0.15, "PBEsol": -0.12, "RPBE": -0.12, "optB86b-vdW": -0.13}, {"member": "Ta₂C (Ta site)", "r²SCAN": 0.9, "PBEsol": 0.9, "RPBE": 0.89, "optB86b-vdW": 0.85}, {"member": "WC (W site)", "r²SCAN": 0.63, "PBEsol": 0.6, "RPBE": 0.61, "optB86b-vdW": 0.62}, {"member": "W₂C (W site)", "r²SCAN": 0.1, "PBEsol": 0.12, "RPBE": 0.1, "optB86b-vdW": 0.09}]}]}